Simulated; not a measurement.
{"formula": "C34H32Cl4CuN6O2", "space_group": "P-1", "property": "Bader charges", "method": {"name": "r²SCAN+rVV10, with Bader's analysis of the density", "program": "our DFT code", "known_error": "In our tests on over 100 crystals, our DFT code's and VASP's mean charges of an element differed by 0.01 e in the median, and by about 0.3 e at most, in perchlorates, where our DFT code's match a calculation with all the electrons."}, "notes": ["Sites are numbered by element in the order of the structure's list, and are given only where an element's atoms differ by 0.05 e or more.", "A Bader charge is not an oxidation state: in a salt it's usually smaller, and in an alloy it also counts how the atoms share the space.", "Our own script averages the atoms' charges, and gives any maximum of the density on a bond between two like atoms of a non-metal or metalloid to those atoms.", "The remaining notes are on the crystal's structure and ground state.", "r²SCAN binds monovalent Cu in halides too weakly against divalent Cu and the metal, by 0.3 to 0.5 eV for each Cu atom in our tests against measurement. So it makes the real CuCl, CuBr and CuI unstable, and halides with less Cu too stable.", "Without a U, the gap in r²SCAN+rVV10 of a compound with moments on an open d shell can be several times too narrow.", "r²SCAN+rVV10 can choose the wrong magnetic order, or give one to a crystal that really has none."], "caution": "The crystal's structure or ground state is in some doubt; see the notes after the results.", "values": {"mean_charges_e": {"N": -0.54, "H": 0.07, "Cu": 1.05, "C": 0.11, "O": -1.12, "Cl": -0.45}, "charges_of_unlike_sites_e": {"N1": -0.71, "N2": -0.06, "N3": -0.85, "H1": 0.02, "H2": 0.11, "H3": 0.02, "H4": 0.04, "H5": 0.09, "H6": 0.07, "H7": 0.13, "H8": 0.08, "H9": 0.05, "H10": 0.16, "H11": 0.08, "H12": 0.05, "H13": 0.09, "H14": 0.09, "H15": 0.05, "H16": 0.04, "C1": 0.5, "C2": -0.03, "C3": 0.01, "C4": 0.0, "C5": 0.49, "C6": -0.05, "C7": 0.54, "C8": 0.41, "C9": -0.03, "C10": 0.34, "C11": 0.0, "C12": -0.05, "C13": -0.05, "C14": -0.04, "C15": -0.03, "C16": -0.03, "C17": -0.04, "Cl1": -0.27, "Cl2": -0.64}, "mean_basin_volumes_Å3": {"N": 11.2, "H": 6.3, "Cu": 12.2, "C": 10.4, "O": 12.8, "Cl": 32.1}}, "structure": {"cell": {"a": 7.148, "b": 8.18, "c": 14.511, "alpha": 98.41, "beta": 101.74, "gamma": 98.52}, "sites": [["N", "2i", 0.1286, 0.8064, 0.021], ["N", "2i", 0.1355, 0.746, 0.0999], ["N", "2i", 0.2204, 0.6126, 0.0899], ["H", "2i", 0.1103, 0.745, 0.6822], ["H", "2i", 0.0769, 0.2278, 0.7747], ["H", "2i", 0.1547, 0.9556, 0.7443], ["H", "2i", 0.128, 0.2513, 0.4604], ["H", "2i", 0.1632, 0.55, 0.2145], ["H", "2i", 0.2115, 0.0444, 0.1865], ["H", "2i", 0.2286, 0.3892, 0.1392], ["H", "2i", 0.253, 0.5254, 0.5759], ["H", "2i", 0.2868, 0.6598, 0.8261], ["H", "2i", 0.3283, 0.4783, 0.9813], ["H", "2i", 0.3361, 0.8762, 0.8797], ["H", "2i", 0.3325, 0.9028, 0.5629], ["H", "2i", 0.4145, 0.2732, 0.8654], ["H", "2i", 0.4081, 0.4239, 0.3315], ["H", "2i", 0.4607, 0.2201, 0.5361], ["H", "2i", 0.4612, 0.9934, 0.7386], ["Cu", "1a", 0, 0, 0], ["C", "2i", 0.0538, 0.8343, 0.7288], ["C", "2i", 0.1468, 0.1475, 0.3185], ["C", "2i", 0.1461, 0.3732, 0.6699], ["C", "2i", 0.1903, 0.3017, 0.7508], ["C", "2i", 0.2093, 0.7133, 0.9595], ["C", "2i", 0.2187, 0.1976, 0.417], ["C", "2i", 0.2311, 0.7581, 0.8665], ["C", "2i", 0.2663, 0.5854, 0.0038], ["C", "2i", 0.2645, 0.0801, 0.2632], ["C", "2i", 0.2631, 0.5236, 0.169], ["C", "2i", 0.2895, 0.4708, 0.6394], ["C", "2i", 0.3828, 0.3303, 0.8023], ["C", "2i", 0.406, 0.1805, 0.4595], ["C", "2i", 0.4504, 0.0612, 0.3055], ["C", "2i", 0.4714, 0.5699, 0.2257], ["C", "2i", 0.4803, 0.4985, 0.6918], ["C", "2i", 0.4778, 0.8882, 0.5962], ["O", "2i", 0.0459, 0.7779, 0.8162], ["Cl", "2i", 0.0948, 0.658, 0.3943], ["Cl", "2i", 0.2922, 0.156, 0.0051]], "relaxed_in": "r²SCAN+rVV10", "starting_structure": "a measured one from the Crystallography Open Database"}, "ground_state": {"method": "r²SCAN+rVV10", "program": "our DFT code", "energy_above_hull_meV_per_atom": 284, "magnetic_order": "ferromagnetic", "kind_of_order_is_decided_in_this_method": false}, "notes_on_the_results": {"notes": ["The basins leave out 2% of the cell, where the density is under 0.001 electrons per bohr³.", "The remaining notes are on the crystal's structure and ground state.", "Its volume ends 7% smaller than in the measured structure from which it began. The calculation leaves out thermal and zero-point expansion.", "The magnetic order is undecided, since the lowest states are too close to rank with confidence. The spins lie 7.1 Å or more apart and hardly couple, so they would be paramagnetic at all but the lowest temperatures.", "The gap depends on the order: in r²SCAN+rVV10 and on the same k-points, another state, with opposed spins and no net moment, has a gap that is 0.10 eV wider."]}, "run_times": {"this_property": ["Our DFT code, r²SCAN+rVV10 single point with Bader charges (79 atoms, 64 k-points, spin-polarised): 3.2 min on 16 vCPUs (Intel Xeon)."]}}